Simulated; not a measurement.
{"step": "H in the O vacancy + H on a nearby anion → the vacancy + H₂, in a cell of charge +2", "site": "a vacancy of O", "place": "5.5 Å into the amorphous HfO₂ from interface 1, amorphous HfO₂ under amorphous Al₂O₃", "stack": "amorphous HfO₂ on amorphous Al₂O₃", "series": ["the reactions of one O vacancy (at O90, a vacancy of O) in a stack of amorphous HfO₂ on amorphous Al₂O₃, by the reagent", "the step H in the O vacancy + H on a nearby anion → the vacancy + H₂, in a cell of charge +2, at the O vacancy of amorphous HfO₂ in a stack of amorphous HfO₂ on amorphous Al₂O₃, by its depth at interface 1, amorphous HfO₂ under amorphous Al₂O₃"], "model": "The clean cell has 250 atoms and is 11.0 × 11.0 Å in the plane. It repeats 12 Å of amorphous HfO₂ and 11 Å of amorphous Al₂O₃, with no vacuum. The periodic stack has 12 Å of amorphous HfO₂ and 11 Å of amorphous Al₂O₃, with two abrupt interfaces and no hydrogen. Both glasses were melted and quenched together, with walls to keep their cations from mixing, on the learned potential NEP89, and then annealed on the learned potential PET-MAD, while a restraint kept the layers from polarising along the normal. This one was chosen from 8 that r²SCAN relaxed, by their energies, gaps, built-in fields and odd coordinations. r²SCAN aged it by keeping whichever of 210 local disturbances lowered it, and relaxed its atoms and its period at a fixed area. It is one model of many possible local structures.", "method": "Plane-wave PAW DFT in our DFT code, with waves that fade out about a cutoff of 510 eV and end at 561, the one k-point (¼, ¼, ¼) and 0.01 eV of Gaussian smearing. A model of springs sketched routes for this step, with its possible partners and the sides from which they meet. A learned potential followed those, and proposed 4 routes. The meta-GGA r²SCAN took a single point at each one's top, and relaxed the ends of each, with all atoms free in a fixed lattice. It ran a climbing-image nudged elastic band of five inner images on 3 of them, and the one with about the lowest top is given, with a preference for the named bonds and for low ends. That path dipped under an end, so it was run again from the dip. The screened hybrid HSE06 then relaxed that route's ends and band again. The values in the double range-separated hybrid HISS are single points on HSE06's structures. A charge's periodic images are removed by this study's own solution of Komsa and Pasquarello's model for layered dielectrics. A band edge is the bulk's in the same functional, lined up by the potential in its layer. Every functional's start, top and end were solved with a search for lower electronic states. This is one step at one site of one model, and another mechanism can be lower. The energies have no vibrations, tunnelling or temperature.", "known_errors": "Against 10 measured activation energies of H₂'s reaction with dangling bonds and of the H's loss, with zero-point terms, HSE06 was 0.35 eV off on average (16% of their size). That missed our marks, but beat predicting no change between like cases. The others' mean misses were: HISS 0.36 eV (17%), r²SCAN 0.39 eV (18%). At the Si and Ge of a channel, its barriers counted from H₂ in the gas were on average 0.33 eV too low (21%), and its energies to free an H atom 0.48 eV too high (18%). Some of the measured barriers count from H₂ dissolved in the oxide, which could move that first error by 0.1 eV (6%) either way. Those are all in Si, SiGe, SiC or SiO₂, and no other material's, passivant's or step's energy was checked. In 162 cases drawn at random, a wider search from another seed found a top over 0.1 eV lower in r²SCAN for 11, by up to 1.05 eV (65% of its barrier). In 124 cases, VASP's r²SCAN barrier on the same structures differed by 0.01 eV on average (0.9%).", "notes": ["In r²SCAN another route's start, with the reactants placed otherwise, lies 0.36 eV under this one's, so the barrier from there is that much higher.", "The two paths differ in whether Hf31–O99 changes, so some of the functionals' spread may come from that."], "conventions": "The reaction energy is the end's less the start's. Each is this route's own local minimum, with the reactants or the products side by side, and their lowest form can lie well under it. Atoms keep their numbers in the clean stack, but for added ones and the site's own H, which follow those, and z runs across the layers. Each near atom is given in one periodic image, so a bond may cross the cell's edge. An IAO charge is an atom's charge in our DFT code's intrinsic atomic orbitals. This thin cell's gap is wider than the bulk's, so it can hold a carrier on atoms that it would leave in a thick layer.", "bonds_in_HSE06": {"broken": ["Hf8–H251", "O89–H252"], "formed": ["Hf31–O89", "H251–H252"]}, "barrier_eV": {"HSE06": 0.25, "HISS": 0.33, "r²SCAN": 0.17}, "reverse_barrier_eV": {"HSE06": 0.25, "HISS": 0.31, "r²SCAN": 0.23}, "reaction_energy_eV": {"HSE06": 0.0, "HISS": 0.01, "r²SCAN": -0.06}, "agreement_of_the_functionals": {"spread_of_the_barrier": "0.16 eV, or 64% of HSE06's barrier", "all_give_the_reaction_energy_one_sign": false}, "paths": {"HSE06": {"distance_along_it_angstrom": [0.0, 0.4, 0.79, 1.17, 1.55, 1.95, 2.38], "uncorrected_energy_eV": [0.0, 0.02, 0.05, 0.25, 0.11, 0.01, -0.02], "lengths_angstrom": {"Hf6–H251": [2.01, 2.02, 2.01, 2.09, 2.18, 2.26, 2.36], "Hf8–H251": [2.0, 2.02, 2.06, 2.22, 2.31, 2.47, 2.64], "Hf28–H251": [3.28, 3.31, 3.34, 3.27, 3.37, 3.49, 3.59], "Hf31–O89": [3.06, 2.79, 2.53, 2.38, 2.28, 2.25, 2.26], "Hf40–H251": [3.06, 3.0, 2.96, 2.85, 2.74, 2.61, 2.5], "O89–H252": [1.01, 1.01, 1.02, 1.32, 1.7, 1.93, 1.98], "H251–H252": [1.23, 1.24, 1.21, 0.89, 0.77, 0.76, 0.76]}}, "r²SCAN": {"distance_along_it_angstrom": [0.0, 0.38, 0.76, 1.12, 1.49, 1.95, 2.34], "uncorrected_energy_eV": [0.0, 0.02, 0.04, 0.17, 0.06, -0.05, -0.07], "lengths_angstrom": {"Hf6–H251": [2.01, 2.01, 2.01, 2.08, 2.16, 2.26, 2.35], "Hf8–H251": [1.99, 2.01, 2.05, 2.19, 2.28, 2.47, 2.64], "Hf28–H251": [3.26, 3.29, 3.31, 3.26, 3.35, 3.5, 3.58], "Hf31–O89": [3.08, 2.81, 2.53, 2.39, 2.28, 2.25, 2.26], "Hf31–O99": [2.59, 2.74, 2.89, 2.94, 2.95, 2.93, 2.89], "Hf40–H251": [3.06, 3.02, 2.97, 2.87, 2.75, 2.6, 2.49], "O89–H252": [1.02, 1.03, 1.04, 1.32, 1.68, 1.94, 1.97], "H251–H252": [1.19, 1.19, 1.18, 0.89, 0.77, 0.76, 0.76]}}}, "hydrogen's_vibrations_in_r²SCAN": {"moving_atoms_with_all_others_held": ["H251", "H252"], "harmonic_modes_per_cm": {"start": [709, 842, 1218, 1359, 1671, 2534], "top": [382, 648, 859, 1196, 1397, 2385], "end": [342, 572, 663, 727, 1101, 4054]}, "note": "The top's unstable mode needs atoms that are held here, so it isn't among these, and the top's zero-point term keeps a mode too many.", "zero_point_energy_to_add_eV": {"barrier": {"H": -0.091, "D": -0.064}, "reverse_barrier": {"H": -0.037, "D": -0.026}, "reaction_energy": {"H": -0.054, "D": -0.038}}}, "rates": {"about": "Estimates as (kT/h) exp(−barrier/kT), with any zero-point term above, and with no entropy or tunnelling. They are for atoms that already lie as at that end, so the supply of a reactant isn't in them. A barrier under 0.15 eV has none, nor has a path with no top between its ends, or an end that is held or that lies over a dip. The isotope ratio is from the harmonic partition functions of the modes above. An error of 0.1 eV is a factor of 18 at 125 °C, and of 6 at 400 °C.", "forward at 125 °C": {"log10_per_second": {"HSE06": 10.9, "HISS": 9.9}, "spread_in_decades": 1.0, "rate_over_that_with_D_for_every_moving_H": 1.8}, "forward at 400 °C": {"log10_per_second": {"HSE06": 12.0, "HISS": 11.4}, "spread_in_decades": 0.6, "rate_over_that_with_D_for_every_moving_H": 1.3}, "reverse at 125 °C": {"log10_per_second": {"HSE06": 10.2, "HISS": 9.5, "r²SCAN": 10.5}, "spread_in_decades": 1.0, "rate_over_that_with_D_for_every_moving_H": 1.6}, "reverse at 400 °C": {"log10_per_second": {"HSE06": 11.6, "HISS": 11.1, "r²SCAN": 11.7}, "spread_in_decades": 0.6, "rate_over_that_with_D_for_every_moving_H": 1.4}}, "electrons_in_HSE06": {"gap of amorphous HfO₂, eV": 5.55, "start": {"iao_charges": {"H251": -0.29, "H252": 0.33, "Hf40": 1.56, "Hf6": 1.5, "Hf28": 1.59, "O89": -0.77}, "localised orbitals over the valence edge of amorphous HfO₂": [{"eV": -0.22, "spin": "both", "filling": 1.0, "largest_shares": {"H251": 0.23, "O77": 0.15, "O213": 0.1, "O89": 0.05}}]}, "top": {"iao_charges": {"H251": -0.2, "H252": 0.21, "Hf40": 1.57, "Hf6": 1.52, "Hf28": 1.59, "O89": -0.81}}, "end": {"iao_charges": {"H251": 0.05, "H252": 0.03, "Hf40": 1.54, "Hf6": 1.54, "Hf28": 1.57, "O89": -0.81}}}, "ends_in_HSE06": {"start": [{"atom": "H251", "bonds_angstrom": {"Hf8": 2.0, "Hf6": 2.013}, "bond_angles_degrees": [112.3]}, {"atom": "H252", "bonds_angstrom": {"O89": 1.008}}, {"atom": "Hf40", "bonds_angstrom": {"O47": 1.962, "O104": 2.012, "O50": 2.028, "O179": 2.073, "O89": 2.099, "O226": 2.688}}, {"atom": "Hf6", "bonds_angstrom": {"H251": 2.013, "O56": 2.026, "O213": 2.052, "O57": 2.07, "O194": 2.085, "O43": 2.25, "O92": 2.544}}, {"atom": "Hf28", "bonds_angstrom": {"O222": 1.92, "O79": 2.085, "O57": 2.094, "O58": 2.108, "O89": 2.148, "O184": 2.256}}, {"atom": "O89", "bonds_angstrom": {"H252": 1.008, "Hf40": 2.099, "Hf28": 2.148}, "bond_angles_degrees": [93.3, 93.5, 170.2]}], "end": [{"atom": "H251", "bonds_angstrom": {"H252": 0.763, "Hf6": 2.364}, "bond_angles_degrees": [87.0]}, {"atom": "H252", "bonds_angstrom": {"H251": 0.763, "Hf40": 2.392}, "bond_angles_degrees": [89.5]}, {"atom": "Hf40", "bonds_angstrom": {"O47": 1.963, "O104": 2.043, "O179": 2.055, "O89": 2.066, "O50": 2.101, "H252": 2.392}}, {"atom": "Hf6", "bonds_angstrom": {"O213": 2.035, "O194": 2.047, "O56": 2.048, "O57": 2.054, "O43": 2.163, "H251": 2.364, "O92": 2.391}}, {"atom": "Hf28", "bonds_angstrom": {"O222": 1.931, "O89": 2.064, "O58": 2.102, "O57": 2.111, "O79": 2.121, "O184": 2.322}}, {"atom": "O89", "bonds_angstrom": {"Hf28": 2.064, "Hf40": 2.066, "Hf31": 2.264}, "bond_angles_degrees": [100.2, 102.3, 155.6]}]}, "near_atoms_in_HSE06_angstrom": {"start": {"H252": [-0.2, 0.12, -0.17], "H251": [0.84, -0.31, 0.33], "O89": [-0.94, 0.68, -0.56], "Hf40": [-1.27, 1.72, 1.23], "O57": [0.94, -1.18, -2.01], "Hf28": [-0.96, -0.4, -2.41], "Hf6": [2.37, -0.1, -0.97], "O77": [0.77, -2.73, 0.31], "O226": [0.58, 0.46, 2.72], "Hf8": [1.34, -1.4, 1.92], "O179": [-1.96, -0.19, 1.66], "O56": [2.03, 1.89, -0.88], "O58": [-1.74, -1.9, -1.15], "Hf31": [-2.87, -1.47, 0.44], "O213": [2.93, -0.53, 0.96], "O104": [0.08, 3.2, 1.19], "O79": [0.37, 0.79, -3.49], "O111": [-0.38, 3.22, -1.84], "O184": [-2.21, 1.42, -2.88], "Hf15": [-1.32, -0.26, 3.63], "O47": [-2.88, 2.69, 0.66], "O50": [-1.57, 1.79, 3.24], "O51": [-4.15, -0.03, -0.29], "O194": [4.32, 0.61, -0.85], "Hf37": [-0.62, 2.54, -3.67], "O222": [-1.83, -1.27, -3.89], "O43": [3.54, -1.5, -2.28], "O92": [3.06, 0.88, -3.21], "Hf5": [3.74, 2.42, -2.03], "Hf14": [4.98, -0.35, 0.93]}, "top, those over 0.1 Å from the start": {"H252": [0.0, 0.0, 0.0], "H251": [0.82, -0.08, 0.35], "O89": [-1.21, 0.37, -0.38], "O77": [0.82, -2.64, 0.37], "Hf8": [1.4, -1.42, 2.01], "O179": [-2.16, -0.04, 1.88], "O58": [-1.8, -2.0, -1.21], "Hf31": [-2.73, -1.28, 0.43], "O111": [-0.37, 3.11, -1.77], "O50": [-1.39, 1.87, 3.31]}, "end, those over 0.1 Å from the start": {"H252": [0.35, 0.24, 0.17], "H251": [0.89, 0.59, 0.57], "O89": [-1.52, 0.4, -0.48], "Hf40": [-1.3, 1.66, 1.14], "Hf28": [-1.01, -0.42, -2.3], "Hf6": [2.42, -0.09, -1.09], "O77": [0.88, -2.58, 0.44], "O226": [0.66, 0.4, 2.79], "Hf8": [1.46, -1.47, 2.11], "O179": [-2.1, -0.1, 1.84], "O58": [-1.79, -2.04, -1.21], "Hf31": [-2.75, -1.29, 0.39], "O213": [2.79, -0.47, 0.87], "O111": [-0.38, 3.1, -1.78], "O50": [-1.43, 1.84, 3.23], "O51": [-4.26, -0.08, -0.32]}}, "other_routes_in_r²SCAN": ["Its top lies 0.13 eV over the given one's.", "Its top lies 0.24 eV over the given one's."], "run_times": ["r²SCAN relaxation in our DFT code (250 atoms): 68 s on 16 vCPUs (AMD EPYC).", "r²SCAN single point with a search for lower states in our DFT code (250 atoms): 233 s on 16 vCPUs (AMD EPYC).", "sketches of the reaction's routes from a model of springs: 3 s on 2 vCPUs (Intel Xeon).", "searches for saddles and their ends with a learned potential, and not DFT (251 atoms): 39 s on one shared H100.", "r²SCAN single point in our DFT code, 4 runs (251 atoms): 58 to 181 s each on 16 vCPUs (AMD EPYC, Intel Xeon).", "r²SCAN relaxation of a reaction's end in our DFT code, 10 runs (251 atoms): 87 to 630 s each on 16 vCPUs (AMD EPYC, AMD EPYC 9755, Intel Xeon).", "r²SCAN elastic band in our DFT code, 4 runs (251 atoms): 811 to 1,889 s each on 16 vCPUs (AMD EPYC, Intel Xeon, Intel Xeon 6975P-C).", "r²SCAN single point with a search for lower states in our DFT code, 3 runs (251 atoms): 15 to 26 s each on one H100.", "HSE06 relaxation in our DFT code (250 atoms): 497 s on 16 vCPUs (AMD EPYC).", "HSE06 single point with a search for lower states in our DFT code (250 atoms): 50 s on one H200.", "HSE06 relaxation of a reaction's end in our DFT code, 2 runs (251 atoms): 21 s each on one H100.", "HSE06 elastic band in our DFT code (251 atoms): 107 s on one H100.", "HSE06 single point with a search for lower states in our DFT code, 3 runs (251 atoms): 49 s each on one H100.", "HISS single point with a search for lower states in our DFT code, 3 runs (251 atoms): 66 to 94 s each on one H100.", "HISS single point with a search for lower states in our DFT code (250 atoms): 88 s on one H200.", "r²SCAN displacements of hydrogen in our DFT code, 3 runs (251 atoms): 413 to 1,102 s each on 16 vCPUs (AMD EPYC, Intel Xeon)."]}